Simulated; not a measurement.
{"formula": "Ca4Pd2Ag", "space_group": "Cm", "property": "electric field gradients and quadrupole couplings", "method": {"name": "r²SCAN", "program": "our DFT code", "known_error": "In our tests on 74 crystals, 83 quadrupole couplings of various elements lay typically 10% from the measured ones, and within 25% four times in five, though small ones can be far off."}, "notes": ["The gradients are for atoms at rest. Vzz is the tensor's principal value of largest size. A coupling is the size of eQVzz/h, for the isotope's tabulated quadrupole moment Q (Stone, IAEA, INDC(NDS)-0833, 2021). A site's number counts its element's sites in the structure's order."], "caution": "Some of these results are doubtful; see the notes after them.", "structure": {"cell": {"a": 11.646, "b": 8.964, "c": 7.807, "beta": 109.57}, "sites": [["Ca", "2a", 0, 0, 0], ["Ca", "2a", 0.0049, 0, 0.5103], ["Ca", "2a", 0.4886, 0, 0.9906], ["Ca", "2a", 0.4943, 0, 0.5097], ["Ca", "4b", 0.2633, 0.2358, 0.1401], ["Ca", "4b", 0.2769, 0.2399, 0.6434], ["Pd", "2a", 0.2167, 0, 0.3645], ["Pd", "2a", 0.2132, 0, 0.863], ["Pd", "4b", 0.0566, 0.2511, 0.7831], ["Ag", "2a", 0.7125, 0, 0.3578], ["Ag", "2a", 0.7136, 0, 0.8677]], "relaxed_in": "r²SCAN", "starting_structure": "a calculated one from the Alexandria database"}, "values": {"sites": {"Ca1": {"Vzz_1e21_V_per_m2": -0.99, "asymmetry": 0.54, "Vzz_axis": "at 12° to its shortest bond (to Pd)", "isotope": "43Ca", "quadrupole_coupling_size_MHz": 0.979, "highest_NQR_line_MHz": 0.204}, "Ca2": {"Vzz_1e21_V_per_m2": 0.83, "asymmetry": 0.94, "Vzz_axis": "along b", "isotope": "43Ca", "quadrupole_coupling_size_MHz": 0.82, "highest_NQR_line_MHz": 0.159}, "Ca3": {"Vzz_1e21_V_per_m2": -1.29, "asymmetry": 0.1, "Vzz_axis": "along a", "isotope": "43Ca", "quadrupole_coupling_size_MHz": 1.27, "highest_NQR_line_MHz": 0.272}, "Ca4": {"Vzz_1e21_V_per_m2": -1.14, "asymmetry": 0.24, "Vzz_axis": "at 65° to its shortest bond (to Pd)", "isotope": "43Ca", "quadrupole_coupling_size_MHz": 1.13, "highest_NQR_line_MHz": 0.24}, "Ca5": {"Vzz_1e21_V_per_m2": 2.82, "asymmetry": 0.11, "Vzz_axis": "at 71° to its shortest bond (to Pd)", "isotope": "43Ca", "quadrupole_coupling_size_MHz": 2.78, "highest_NQR_line_MHz": 0.595}, "Ca6": {"Vzz_1e21_V_per_m2": 1.06, "asymmetry": 0.91, "Vzz_axis": "at 64° to its shortest bond (to Pd)", "isotope": "43Ca", "quadrupole_coupling_size_MHz": 1.05, "highest_NQR_line_MHz": 0.204}, "Pd1": {"Vzz_1e21_V_per_m2": -2.43, "asymmetry": 0.57, "isotope": "105Pd", "quadrupole_coupling_size_MHz": 38.7, "highest_NQR_line_MHz": 11.0}, "Pd2": {"Vzz_1e21_V_per_m2": 5.35, "asymmetry": 0.63, "isotope": "105Pd", "quadrupole_coupling_size_MHz": 85.3, "highest_NQR_line_MHz": 24.0}, "Pd3": {"Vzz_1e21_V_per_m2": 4.84, "asymmetry": 0.39, "isotope": "105Pd", "quadrupole_coupling_size_MHz": 77.2, "highest_NQR_line_MHz": 22.5}, "Ag1": {"Vzz_1e21_V_per_m2": -2.53, "asymmetry": 0.34}, "Ag2": {"Vzz_1e21_V_per_m2": 5.48, "asymmetry": 0.57}}}, "ground_state": {"method": "r²SCAN", "program": "our DFT code", "energy_above_hull_meV_per_atom": 43, "magnetic_order": "none"}, "notes_on_the_results": {"notes": ["At Ca2, a coarser mesh of k-points changes the gradient by 5%.", "The gradient at Pd1, Pd2 and Pd3 is what is left of large parts that cancel. In our repeats of gradients over 0.3 × 10²¹ V/m² that passed our other checks, our DFT code's and VASP's sizes differed by over a quarter at 3 of 36 sites of Pd and 12 of 55 of Pt.", "At Pd1, Pd2, Pd3, Ag1 and Ag2, a coarser mesh of k-points may change the gradient by up to a quarter, or by 0.04 × 10²¹ V/m² where it is small.", "Where the asymmetry is near 1, Vzz's sign and axis say little."]}, "run_times": {"this_property": ["Our DFT code, r²SCAN single point with electric field gradients, 2 runs (14 atoms): 21 s (245 k-points) and 46 s (540 k-points) on 16 vCPUs (AMD EPYC)."]}}